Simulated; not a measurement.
{"formula": "ZnWO4", "space_group": "P2/c", "property": "the cohesive energy, and the share of it that comes from correlation", "method": {"name": "AFQMC on cohesion, starting from the crystal as relaxed in r²SCAN", "program": "Our DFT code; VASP 6.6.1", "as_run": ["Our DFT code calculated the energy by auxiliary-field quantum Monte Carlo (AFQMC) for the structure that r²SCAN relaxed, in a supercell of 12 atoms at one k-point, with a basis made from PBEsol's orbitals. VASP carried it to the infinite crystal by the random-phase approximation (RPA) on Hartree–Fock orbitals."], "by_quantity": ["cohesive energy: AFQMC"], "in_general": "Auxiliary-field quantum Monte Carlo (AFQMC), without a constraint, in a supercell of up to 168 electrons, carried to the infinite crystal by Hartree–Fock and the random-phase approximation (RPA). It leaves out vibrations and spin–orbit coupling. Our DFT code does the random walk, with harder atomic datasets than a ground state's, at their own cutoff. VASP gives Hartree–Fock and the RPA. Our own scripts choose the supercells, extrapolate in the basis and the k-mesh, and add the parts.", "caveats": ["The error is judged from tests against measurements, the walk's noise and the supercell's shape."]}, "notes": ["Our DFT code calculated the energy by auxiliary-field quantum Monte Carlo (AFQMC) for the structure that r²SCAN relaxed, in a supercell of 12 atoms at one k-point, with a basis made from PBEsol's orbitals. VASP carried it to the infinite crystal by the random-phase approximation (RPA) on Hartree–Fock orbitals.", "All of these leave out spin–orbit coupling, which lowers a free atom of W. That would make a measured cohesive energy lower by up to 0.06 eV per atom, which the error doesn't include.", "The error is judged from tests against measurements, the walk's noise and the supercell's shape. Much of it cancels between two forms of one formula, whose corrections have differed by about 0.02 eV per atom in our runs. The walk had 273 orbitals, and was carried to a complete basis by walking with more for each electron in the same cell. The last part of that way is by a rule that we fitted on smaller crystals and free atoms. It adds 0.46 eV per atom to the crystal's energy, which the free atoms' calculated part largely cancels."], "caution": "Some of these results are doubtful; see the notes after them.", "structure": {"cell": {"a": 4.675, "b": 5.725, "c": 4.912, "beta": 90.57}, "sites": [["Zn", "2e", 0, 0.1797, 0.25], ["W", "2f", 0.5, 0.683, 0.25], ["O", "4g", 0.2438, 0.124, 0.5969], ["O", "4g", 0.2832, 0.394, 0.0635]], "relaxed_in": "r²SCAN", "starting_structure": "a measured one from the Crystallography Open Database"}, "values": {"cohesive_energy_by_AFQMC_in_eV_per_atom": 5.61, "correction_by_AFQMC_to_the_cohesive_energy_in_eV_per_atom": 0, "share_of_the_cohesive_energy_that_comes_from_correlation_in_%": 47}, "notes_on_the_results": {"notes": ["Cohesive energy by AFQMC: 5.61 ± 0.11 eV per atom, from free atoms that are calculated in the same way, without zero-point motion.", "r²SCAN itself gives 5.61 eV per atom, so the correction by AFQMC is 0.00 ± 0.11.", "That correction is no more than its error, so it doesn't settle whether the two methods disagree.", "On the same structure, Hartree–Fock gives 2.95 eV per atom, and with the RPA's correlation on its orbitals it gives 4.94. The walk adds 0.67 to that, since the RPA overstates the free atoms' correlation more than the crystal's. So correlation gives 47 ± 1% of the cohesive energy."], "on_the_method": {"uncertainty_of_the_calculation": {"cohesive energy": "0.11 eV per atom"}}}, "run_times": {"this_calculation": ["Our DFT code, PBEsol ground state (12 atoms, 3×3×3 k-mesh): 5 s on 4 vCPUs (Intel Xeon).", "Our DFT code, free-projection AFQMC energy with its PBEsol orbitals (12 atoms, 1 k-point, 84 correlated electrons, 273 orbitals, statistical error of 1.6 meV per atom): 27 min on 32 vCPUs (Intel Xeon).", "Our DFT code, free-projection AFQMC energy with its PBEsol orbitals (12 atoms, 1 k-point, 84 correlated electrons, 504 orbitals, statistical error of 2.1 meV per atom): 76 min on 60 vCPUs (AMD EPYC)."]}}